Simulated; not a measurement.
{"formula": "AgInTe2", "space_group": "I-42d", "property": "shifts of the vibrations at Γ with pressure", "method": {"name": "harmonic modes at Γ, from force constants by displacements in r²SCAN+rVV10, in cells with 2% less and more volume, with the shape and atoms relaxed", "program": "The DFT code, with our own scripts for the modes and their slopes", "known_error": "In our tests on 14 insulators without moments, half of 62 measured slopes, all under 10 cm⁻¹ per GPa, were met within 0.4, and nine in ten within 1.1."}, "notes": ["A Grüneisen parameter is −d ln ν/d ln V, and a slope is that times the frequency over the bulk modulus, both at zero pressure and 0 K.", "Under 50 cm⁻¹ neither a Grüneisen parameter nor a slope counts as a value, since a small error in the forces can change them much.", "In our tests, two codes' Grüneisen parameters differed by up to 0.15 for lines above 170 cm⁻¹, and mostly by up to 0.4 for those from 90 to 150, and none under 90 was compared. For a line near 90 cm⁻¹ that pressure softens fast, they were −5.9 and −4.4.", "Polar modes are taken at their transverse frequencies.", "The values leave out spin–orbit coupling.", "The remaining notes are on the crystal's structure and ground state.", "r²SCAN+rVV10 puts Cu's and Ag's filled d levels too high, so such a compound's gap is typically 0.6 to 1.1 eV too narrow, and can close.", "With spin–orbit coupling a gap in r²SCAN+rVV10 is usually too narrow, so it needn't be nearer the real one than the gap without."], "structure": {"cell": {"a": 6.476, "c": 12.758}, "sites": [["Ag", "4a", 0, 0, 0], ["In", "4b", 0, 0, 0.5], ["Te", "8d", 0.2457, 0.25, 0.125]], "relaxed_in": "r²SCAN+rVV10", "starting_structure": "a measured one from the Crystallography Open Database"}, "values": {"highest_mode_slope_cm-1_per_GPa": 5.9, "highest_mode_gruneisen_parameter": 1.6, "least_gruneisen_parameter_of_modes_from_50_cm-1": -1.2, "modes": [{"frequency_cm-1": 26, "symmetry": "E", "allowed_in": "Raman and infrared", "gruneisen_parameter": null, "slope_cm-1_per_GPa": null, "kinetic_energy_and_motion": "Ag 52%, Te 39%"}, {"frequency_cm-1": 42, "symmetry": "B2", "allowed_in": "Raman and infrared", "gruneisen_parameter": null, "slope_cm-1_per_GPa": null, "kinetic_energy_and_motion": "Ag 38%, Te 33%, In 29%"}, {"frequency_cm-1": 50, "symmetry": "B1", "allowed_in": "Raman", "gruneisen_parameter": null, "slope_cm-1_per_GPa": null, "kinetic_energy_and_motion": "Ag 48%, Te 32%, In 20%"}, {"frequency_cm-1": 51, "symmetry": "E", "allowed_in": "Raman and infrared", "gruneisen_parameter": -1.2, "slope_cm-1_per_GPa": -1.4, "kinetic_energy_and_motion": "In 43%, Te 41%, Ag 15%"}, {"frequency_cm-1": 105, "symmetry": "E", "allowed_in": "Raman and infrared", "gruneisen_parameter": 2.3, "slope_cm-1_per_GPa": 5.4, "kinetic_energy_and_motion": "Ag 70%, In 17%; stretches Ag–Te"}, {"frequency_cm-1": 117, "symmetry": "B1", "allowed_in": "Raman", "gruneisen_parameter": 1.8, "slope_cm-1_per_GPa": 4.6, "kinetic_energy_and_motion": "Ag 51%, In 29%, Te 21%; stretches Ag–Te"}, {"frequency_cm-1": 120, "symmetry": "A2", "allowed_in": "neither Raman nor infrared", "gruneisen_parameter": 1.9, "slope_cm-1_per_GPa": 5.0, "kinetic_energy_and_motion": "Te 100%; stretches Ag–Te"}, {"frequency_cm-1": 124, "symmetry": "A1", "allowed_in": "Raman", "gruneisen_parameter": 1.6, "slope_cm-1_per_GPa": 4.5, "kinetic_energy_and_motion": "Te 100%"}, {"frequency_cm-1": 131, "symmetry": "B2", "allowed_in": "Raman and infrared", "gruneisen_parameter": 2.4, "slope_cm-1_per_GPa": 7.0, "kinetic_energy_and_motion": "Te 55%, Ag 39%; stretches Ag–Te"}, {"frequency_cm-1": 134, "symmetry": "E", "allowed_in": "Raman and infrared", "gruneisen_parameter": 2.5, "slope_cm-1_per_GPa": 7.6, "kinetic_energy_and_motion": "Te 59%, Ag 39%; stretches Ag–Te"}, {"frequency_cm-1": 135, "symmetry": "A2", "allowed_in": "neither Raman nor infrared", "gruneisen_parameter": 1.4, "slope_cm-1_per_GPa": 4.1, "kinetic_energy_and_motion": "Te 100%; stretches In–Te"}, {"frequency_cm-1": 165, "symmetry": "E", "allowed_in": "Raman and infrared", "gruneisen_parameter": 1.5, "slope_cm-1_per_GPa": 5.4, "kinetic_energy_and_motion": "In 57%, Te 43%; stretches In–Te"}, {"frequency_cm-1": 167, "symmetry": "B2", "allowed_in": "Raman and infrared", "gruneisen_parameter": 1.6, "slope_cm-1_per_GPa": 5.9, "kinetic_energy_and_motion": "Te 58%, In 41%; stretches In–Te"}, {"frequency_cm-1": 168, "symmetry": "E", "allowed_in": "Raman and infrared", "gruneisen_parameter": 1.6, "slope_cm-1_per_GPa": 6.1, "kinetic_energy_and_motion": "Te 52%, In 48%; stretches In–Te"}, {"frequency_cm-1": 169, "symmetry": "B1", "allowed_in": "Raman", "gruneisen_parameter": 1.6, "slope_cm-1_per_GPa": 5.9, "kinetic_energy_and_motion": "In 51%, Te 48%; stretches In–Te"}], "bulk_modulus_GPa": 45, "percent_change_of_axes_for_1_percent_of_volume": {"a": 0.34, "c": 0.33}}, "measured": ["The measured highest infrared-active phonon that isn't an LO mode is 168 cm⁻¹, by far-infrared reflectivity, on a polycrystal (Nikolic et al., Fizika, 1978).", "A measured frequency includes anharmonicity, which a harmonic one leaves out, and a mode that the measurement doesn't see can lie higher.", "Measured: bulk modulus 29.6 GPa (chalcopyrite).", "Measured: bulk modulus 34.01 GPa (powder)."], "ground_state": {"method": "r²SCAN+rVV10", "program": "dft", "energy_above_hull_meV_per_atom": 0, "magnetic_order": "none"}, "notes_on_the_results": {"notes": ["A separate calculation of its harmonic spectrum, by frozen waves, found no imaginary mode at its own wavevectors."]}, "run_times": {"this_property": ["r²SCAN+rVV10 relaxation in a fixed cell, 5 runs (8 atoms, 147 k-points): from 8 s (1 step) to 14 s (3 steps) on 16 vCPUs (AMD EPYC), summing to 54 s.", "r²SCAN+rVV10 finite-difference Γ-point phonons with their ground state, 4 runs (8 atoms): from 59 s (147 k-points) to 3.8 min (600 k-points) on 16 vCPUs (AMD EPYC), summing to 11 min.", "Together these used 3.3 vCPU-hours."]}}